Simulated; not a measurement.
{"formula": "RbNa7Co2O6", "space_group": "C2/m", "property": "relaxed structure and formation energy", "method": {"name": "r²SCAN+U (U = 2.3 eV on Co)", "program": "dft", "known_error": "On oxides and halides with a U in our tests, it missed measured formation enthalpies by 0.03 eV per atom and volumes by 1% on average. Its competing phases and elements may have used any of our builds. Put on one zero, their energies agreed within 0.13 meV per atom in nine of ten, but about one magnetic run in fifty ended in another state."}, "notes": ["A learned potential took the relaxation's first steps, and DFT finished it. No distortion of lower symmetry was looked for, except any that an order of spins or orbitals brings, so the crystal may be unstable against one.", "The hull is built from a list of measured and predicted phases of these elements, in the same method. Most of those were relaxed by a learned potential and then loosely by DFT, which in a few left the potential's cell as it was.", "The energies of the metals with a U, and of O₂, F₂ and Cl₂, each have a shift that is fitted to measured formation enthalpies.", "A label such as Na1 counts that element's sites, in the structure's order.", "The formation energy is relative to bcc Rb, bcc Na, Co's fitted energy and O₂'s fitted energy.", "Our list of phases has no other structure of this formula, so none was compared.", "Its gap is called direct or indirect in the zone of the magnetic cell, which is twice as large as the crystal's primitive cell and folds its bands.", "In our tests on oxides, the gap in r²SCAN with a U missed measured ones by 0.5 eV on average, and was about as often too wide as too narrow.", "r²SCAN+U can choose the wrong magnetic order, or give one to a crystal that really has none."], "caution": "Some of these results are doubtful; see the notes after them.", "structure": {"cell": {"a": 10.708, "b": 4.357, "c": 10.724, "beta": 91.92}, "sites": [["Rb", "2a", 0, 0, 0], ["Na", "2d", 0, 0.5, 0.5], ["Na", "4i", 0.1439, 0, 0.7189], ["Na", "4i", 0.2361, 0, 0.4063], ["Na", "4i", 0.2743, 0, 0.1055], ["Co", "4i", 0.4136, 0, 0.7605], ["O", "4i", 0.3156, 0, 0.8968], ["O", "4i", 0.3236, 0, 0.6045], ["O", "4i", 0.4163, 0, 0.2734]], "relaxed_in": "r²SCAN+U (U = 2.3 eV on Co)", "before_relaxation": {"source": "a measured one from the Crystallography Open Database", "space_group": "C2/m", "cell": {"a": 10.847, "b": 4.376, "c": 10.72, "beta": 91.04}, "sites": [["Rb", "2a", 0, 0, 0], ["Na", "2d", 0, 0.5, 0.5], ["Na", "4i", 0.1469, 0, 0.7227], ["Na", "4i", 0.2352, 0, 0.4066], ["Na", "4i", 0.2728, 0, 0.1033], ["Co", "4i", 0.4167, 0, 0.7589], ["O", "4i", 0.3158, 0, 0.8931], ["O", "4i", 0.3245, 0, 0.6058], ["O", "4i", 0.417, 0, 0.2677]]}}, "values": {"formation_energy_eV_per_atom": -1.415, "energy_above_hull_meV_per_atom": 0, "band_gap_eV": 1.77, "gap_is_direct": false, "least_direct_gap_eV": 1.79, "density_g_per_cm3": 3.06, "volume_Å3_per_atom": 15.63, "magnetic_order": "antiferromagnetic", "kind_of_order_is_decided_in_this_method": true, "net_moment_μB_per_formula_unit": 0.0, "dimensions_of_bonding": 3, "is_polar": false, "nearest_neighbours_Å": {"Co–O": 1.83, "Na–O": 2.23, "Rb–Na": 3.11}, "neighbours": {"Rb": "8 Na (2 at 3.11, 2 at 3.43 and 4 at 3.47 Å), 4 O at 3.12 Å and 4 Co at 3.47 Å [2 more O at 3.59 Å]", "Na1": "4 O (2 at 2.23 and 2 at 2.56 Å, the nearest two 180° apart) [NaO₄ square, uneven bonds, angles 78 to 102°]", "Na2": "4 O (2 at 2.27, 1 at 2.32 and 1 at 2.61 Å), 4 Na (2 at 2.88 and 2 at 2.99 Å), 3 Co (1 at 2.91 and 2 at 3.33 Å) and 1 Rb at 3.43 Å", "Na3": "4 O (2 at 2.27, 1 at 2.29 and 1 at 2.44 Å) [NaO₄, with angles of 99, 101, 104 and 147°]", "Na4": "4 O (1 at 2.30, 1 at 2.32 and 2 at 2.38 Å), 5 Na (2 at 2.99, 2 at 3.17 and 1 at 3.27 Å), 3 Rb (1 at 3.11 and 2 at 3.47 Å) and 2 Co at 3.33 Å", "Co": "3 O (1 at 1.83, 1 at 1.87 and 1 at 1.90 Å), 8 Na at 2.91 to 3.33 Å and 2 Rb at 3.47 Å", "O1": "1 Co at 1.83 Å, 4 Na (1 at 2.30, 2 at 2.38 and 1 at 2.61 Å) and 2 Rb at 3.12 Å", "O2 and O3": "1 Co at 1.87 to 1.90 Å and 5 Na at 2.23 to 2.56 Å"}, "lowest_mixture_of_other_formulas": [{"formula": "Rb2Na4Co2O5", "space_group": "P4_2/mnm", "share_of_atoms": 0.406, "formation_energy_eV_per_atom": -1.4, "structure_is_from": "the Materials Project"}, {"formula": "Na4CoO3", "space_group": "Cc", "share_of_atoms": 0.333, "formation_energy_eV_per_atom": -1.418}, {"formula": "Na14Co2O9", "space_group": "P-3", "share_of_atoms": 0.26, "formation_energy_eV_per_atom": -1.417, "structure_is_from": "the Materials Project"}], "energy_above_that_mixture_meV_per_atom": -5}, "measured": ["Measured at an unlisted temperature: a = 10.847 Å, b = 4.376 Å, c = 10.720 Å and β = 91.04° (Birx and Hoppe, Zeitschrift für anorganische und allgemeine Chemie 588, 7, 1990; COD 1539760). The relaxed volume is 1.7% smaller. In the measured cell, the relaxed fractional coordinates put every atom within 0.07 Å of its measured place.", "Measured: volume 15.90 Å³/atom (diffraction)."], "notes_on_the_results": {"notes": ["Through its 4 O, each Na shares edges with 2 to 5 Na and 0 to 2 Co, and corners with 5 to 12 Na (Na–O–Na 87 to 178°) and 0 to 4 Co. Through its 3 O, Co shares edges with 2 Na, and corners with 10 Na. That count leaves out Rb.", "The relaxed crystal is itself among the listed phases, one from the Materials Project, and the Materials Project or the COD lists a sample in its space group.", "Occupations of the d shells' natural orbitals, out of 1 for each spin, with U = 2.3 eV on Co: Co, majority 1.00 × 2, 0.99 × 2, 0.94 and minority 0.99, 0.86, 0.24, 0.16, 0.09.", "The electrons with a U may settle in several states, and this is the lowest that a search found in this cell."]}, "run_times": {"relaxation_and_ground_state": ["r²SCAN+U single point, 7 runs (16 atoms, spin-polarised): from 17 s to 31 s (both of those: 48 k-points, light settings) on 4 vCPUs (AMD EPYC), summing to 2.5 min.", "r²SCAN+U single point, 15 runs (spin-polarised): from 8 s (32 atoms, 24 k-points, light settings) to 39 s (32 atoms, 90 k-points) on 16 vCPUs (AMD EPYC), summing to 3.8 min.", "r²SCAN+U search for the lowest filling of the orbitals, 2 runs (spin-polarised, light settings): 39 s (32 atoms, 8 k-points) and 91 s (16 atoms, 12 k-points) on 4 vCPUs (AMD EPYC).", "r²SCAN+U relaxation (16 atoms, 48 k-points, spin-polarised, 9 steps): 21 s on 16 vCPUs (AMD EPYC).", "r²SCAN+U single point (16 atoms, 48 k-points, light settings): 16 s on 4 vCPUs (AMD EPYC).", "r²SCAN+U single point with band energies, 2 runs (32 atoms, 90 k-points, spin-polarised): 33 s (bands at 29 k-points) and 77 s (bands at 117 k-points) on 16 vCPUs (AMD EPYC).", "Together these used 1.9 vCPU-hours."]}}